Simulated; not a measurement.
{"formula": "Li2PmCoH8", "space_group": "P-3m1", "property": "refractive index and optical absorption", "method": {"name": "r²SCAN by independent particles, moved to HSE06's gap, without excitons, local fields, phonons or spin–orbit coupling", "program": "our DFT code", "known_error": "We have no test with 4f electrons held in the core, and in our tests on 54 other crystals with direct gaps over 1.2 eV, it missed the refractive index measured below the gap by 3% on average."}, "notes": ["The 4f electrons of Pm are held in the core, so every transition from or to them is missing, and the real crystal can absorb light below these onsets.", "The onsets share the error of HSE06's gap. In our tests on eight compounds of Cr, Fe, Co or Ni without moments, HSE06's gap was always wider than the measured one, by 0.5 to 2.3 eV, about as much as it lay above plain r²SCAN's.", "The remaining notes are on the crystal's structure and ground state.", "Pm is calculated as trivalent, with its 4f electrons held in the core, so their moment and levels are left out. Its PAW file is pslibrary's, regenerated with an added f projector that was set by agreement with VASP.", "The gap in r²SCAN is typically 20 to 30% too narrow, by our tests."], "caution": "Some of these results are doubtful; see the notes after them.", "values": {"refractive_index_at_long_wavelengths": 2.31, "electronic_permittivity": 5.32, "refractive_index_at_589_nm": 2.49, "refractive_index_at_589_nm_by_polarisation": {"across c": 2.49, "along c": 2.48}, "birefringence_at_long_wavelengths": 0.04, "birefringence_at_589_nm": 0.011, "abbe_number": null, "onset_of_direct_absorption_at_1_per_μm_eV": 2.78, "onset_above_band_gap_eV": 0.71, "onset_of_direct_absorption_at_10_per_μm_eV": 2.9, "direct_absorption_at_589_nm_per_μm": 0, "efficiency_of_an_ideal_solar_cell_0.5_μm_thick_by_direct_absorption_percent": 5.2}, "structure": {"cell": {"a": 4.336, "c": 5.956}, "sites": [["Li", "2d", "1/3", "2/3", 0.3894], ["Pm", "1a", 0, 0, 0], ["Co", "1b", 0, 0, 0.5], ["H", "2d", "1/3", "2/3", 0.054], ["H", "6i", 0.1625, 0.8375, 0.6504]], "relaxed_in": "r²SCAN", "starting_structure": "a calculated one from the Alexandria database"}, "ground_state": {"method": "r²SCAN", "program": "our DFT code", "energy_above_hull_meV_per_atom": 0, "magnetic_order_without_4f_moments": "none"}, "notes_on_the_results": {"notes": ["Every transition is moved up by 0.45 eV, which makes the least direct gap 2.78 eV, as in HSE06. The band gap in HSE06 is 2.08 eV, and without phonons nothing is absorbed between the two.", "The transition across r²SCAN's least direct gap, at Γ, is allowed: its Kane energy 2|p|²/m is 8.36 eV, as a mean over polarisations (13 across c and 0.00 along c). That is summed over the 2 transitions within about 0.03 eV of the lowest.", "Some polarisation reaches 1 per μm at 2.78 eV, and at 2.96 eV all of them do, a spread of 0.18 eV. By axis, it is first reached at 2.78 eV across c and 2.96 eV along c.", "Up to 10 eV, the mean ε₂, smoothed by 0.1 eV, has peaks of 5.9 at 5.6 eV, 6.3 at 7.0 eV and 6.4 at 7.8 eV.", "The mean index rises by 0.2152 from 656 to 486 nm, for an Abbe number of 6.9, which doesn't count, since with phonons the crystal would absorb some of that light across its indirect gap.", "Sunlight (AM1.5G) offers 12.9 mA/cm² above the band gap of 2.08 eV, of which a film 500 nm thick on a mirror, with no reflection at its front, absorbs 3.2 by direct transitions. With only the radiative loss of a perfect absorber with that gap, a film's efficiency would be 5.2%. With so indirect a gap a real film also absorbs with a phonon's help, as silicon does, and could be far more efficient.", "If this gap lies between the filled and the empty d levels of Co, HSE06 may overstate it, since in pyrite it sets such levels over 1 eV farther apart than GW does (Zhang and Jiang, 2021, Front. Chem. 9, 747972). The onsets would then be too high, and the index too low."]}, "run_times": {"this_property": ["Our DFT code, HSE06 single point (12 atoms, 144 k-points): 18 s on 16 vCPUs (Intel Xeon).", "Our DFT code, r²SCAN single point with independent-particle optics (12 atoms, 240 k-points, 58 bands, k·p interpolation between the k-points): 14 s on 4 vCPUs (AMD EPYC).", "Our DFT code, r²SCAN single point with independent-particle optics (12 atoms, 240 k-points, 1 k-point for the optics, 26 empty bands): 5 s on 4 vCPUs (AMD EPYC).", "Together these used 6.1 vCPU-minutes."]}}